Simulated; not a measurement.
{"formula": "C10H14Cl6S2Sb2", "space_group": "P2_1/c", "property": "electric field gradients and quadrupole couplings", "method": {"name": "r²SCAN+rVV10", "program": "dft", "known_error": "In our tests on 74 crystals, 83 quadrupole couplings of various elements lay typically 10% from the measured ones, and within 25% four times in five, though small ones can be far off."}, "notes": ["The gradients are for atoms at rest. Vzz is the tensor's principal value of largest size. A coupling is the size of eQVzz/h, for the isotope's tabulated quadrupole moment Q (Stone, IAEA, INDC(NDS)-0833, 2021). A site's number counts its element's sites in the structure's order.", "Spin–orbit coupling is left out, which can move the gradients at and beside Sb. In our tests it moved some heavy elements' by next to nothing, and Bi's in Bi₂Se₃ by over half.", "Our tests had no ²H. Where water or a CH₃, NH₃ or NH₄ group turns, a measured coupling is an average, and can be far smaller.", "The remaining notes are on the crystal's structure and ground state.", "In a crystal of molecules, the gap in r²SCAN+rVV10 was typically 35 to 45% narrower than by G₀W₀ in our tests."], "caution": "Some of these results are doubtful; see the notes after them.", "structure": {"cell": {"a": 7.316, "b": 9.152, "c": 14.503, "beta": 100.71}, "sites": [["Sb", "4e", 0.1058, 0.1951, 0.4392], ["C", "4e", 0.0145, 0.0336, 0.0943], ["C", "4e", 0.1548, 0.5503, 0.4672], ["C", "4e", 0.1724, 0.5173, 0.5626], ["C", "4e", 0.3445, 0.6305, 0.7143], ["C", "4e", 0.3547, 0.537, 0.6287], ["H", "4e", 0.0231, 0.0607, 0.1678], ["H", "4e", 0.2745, 0.5915, 0.4408], ["H", "4e", 0.2436, 0.5879, 0.7541], ["H", "4e", 0.3785, 0.6511, 0.1249], ["H", "4e", 0.4078, 0.0701, 0.1551], ["H", "4e", 0.4572, 0.583, 0.5908], ["H", "4e", 0.4792, 0.6333, 0.7614], ["S", "4e", 0.2717, 0.6803, 0.1893], ["Cl", "4e", 0.0905, 0.5639, 0.9033], ["Cl", "4e", 0.21, 0.2472, 0.7958], ["Cl", "4e", 0.4243, 0.1764, 0.5291]], "relaxed_in": "r²SCAN+rVV10", "starting_structure": "a measured one from the Crystallography Open Database"}, "values": {"sites": {"Sb": {"Vzz_1e21_V_per_m2": -18.3, "asymmetry": 0.49, "isotope": "121Sb", "quadrupole_coupling_size_MHz": 241, "highest_NQR_line_MHz": 69.3}, "C1": {"Vzz_1e21_V_per_m2": 3.21, "asymmetry": 0.02}, "C2": {"Vzz_1e21_V_per_m2": 3.15, "asymmetry": 0.07}, "C3": {"Vzz_1e21_V_per_m2": 3.14, "asymmetry": 0.18}, "C4": {"Vzz_1e21_V_per_m2": 3.24, "asymmetry": 0.3}, "C5": {"Vzz_1e21_V_per_m2": -1.01, "asymmetry": 0.83}, "H1": {"Vzz_1e21_V_per_m2": 2.81, "asymmetry": 0.07, "isotope": "2H", "quadrupole_coupling_size_MHz": 0.195, "highest_NQR_line_MHz": 0.149}, "H2": {"Vzz_1e21_V_per_m2": 2.81, "asymmetry": 0.06, "isotope": "2H", "quadrupole_coupling_size_MHz": 0.194, "highest_NQR_line_MHz": 0.149}, "H3": {"Vzz_1e21_V_per_m2": 2.71, "asymmetry": 0.04, "isotope": "2H", "quadrupole_coupling_size_MHz": 0.187, "highest_NQR_line_MHz": 0.142}, "H4": {"Vzz_1e21_V_per_m2": 2.0, "asymmetry": 0.14, "isotope": "2H", "quadrupole_coupling_size_MHz": 0.138, "highest_NQR_line_MHz": 0.108}, "H5": {"Vzz_1e21_V_per_m2": 2.66, "asymmetry": 0.02, "isotope": "2H", "quadrupole_coupling_size_MHz": 0.184, "highest_NQR_line_MHz": 0.139}, "H6": {"Vzz_1e21_V_per_m2": 2.69, "asymmetry": 0.04, "isotope": "2H", "quadrupole_coupling_size_MHz": 0.186, "highest_NQR_line_MHz": 0.141}, "H7": {"Vzz_1e21_V_per_m2": 2.73, "asymmetry": 0.05, "isotope": "2H", "quadrupole_coupling_size_MHz": 0.189, "highest_NQR_line_MHz": 0.144}, "S": {"Vzz_1e21_V_per_m2": -19.2, "asymmetry": 0.8, "isotope": "33S", "quadrupole_coupling_size_MHz": 32.2, "highest_NQR_line_MHz": 17.7}, "Cl1": {"Vzz_1e21_V_per_m2": 17.9, "asymmetry": 0.27, "Vzz_axis": "towards a neighbouring Sb", "isotope": "35Cl", "quadrupole_coupling_size_MHz": 35.4, "highest_NQR_line_MHz": 17.9}, "Cl2": {"Vzz_1e21_V_per_m2": 19.1, "asymmetry": 0.03, "Vzz_axis": "towards a neighbouring Sb", "isotope": "35Cl", "quadrupole_coupling_size_MHz": 37.7, "highest_NQR_line_MHz": 18.8}, "Cl3": {"Vzz_1e21_V_per_m2": 15.7, "asymmetry": 0.14, "Vzz_axis": "towards a neighbouring Sb", "isotope": "35Cl", "quadrupole_coupling_size_MHz": 31.0, "highest_NQR_line_MHz": 15.6}}}, "ground_state": {"method": "r²SCAN+rVV10", "program": "dft", "energy_above_hull_meV_per_atom": 60, "magnetic_order": "none"}, "notes_on_the_results": {"notes": ["By Löwdin's projections, Cl1's p orbital along the axis of Vzz holds 1.57 electrons, and the two across it 1.92 each on average; Cl2's p orbital along the axis of Vzz holds 1.57 electrons, and the two across it 1.93 each on average; Cl3's p orbital along the axis of Vzz holds 1.61 electrons, and the two across it 1.93 each on average. These counts move charge from anions to cations, so they compare only between sites with like neighbours, and to about 0.03 electron. In our tests such counts followed large changes of a gradient, but not always those of about 10%.", "Where the asymmetry is near 1, Vzz's sign and axis say little."]}, "run_times": {"this_property": ["r²SCAN+rVV10 single point with electric field gradients (68 atoms, 40 k-points): 29 s on 16 vCPUs (Intel Xeon).", "r²SCAN+rVV10 single point (68 atoms, 40 k-points): 48 s on 16 vCPUs (Intel Xeon).", "Together these used 21 vCPU-minutes."]}}